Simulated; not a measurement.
{"formula": "YSc2Ag", "space_group": "Pnma", "property": "relaxed structure and formation energy", "method": {"name": "r²SCAN", "program": "dft", "known_error": "On alloys and other crystals with few anions or none in our tests, it missed measured formation enthalpies by 0.05 eV per atom and volumes by 1.5% on average. Its competing phases and elements may have used any of our builds. Put on one zero, their energies agreed within 0.13 meV per atom in nine of ten, but about one magnetic run in fifty ended in another state."}, "notes": ["A learned potential took the relaxation's first steps, and DFT finished it. No distortion of lower symmetry was looked for, except any that an order of spins or orbitals brings, so the crystal may be unstable against one.", "The hull is built from a list of measured and predicted phases of these elements, in the same method. Most of those were relaxed by a learned potential and then loosely by DFT, which in a few left the potential's cell as it was.", "In our tests the cohesive energies of 22 transition metals missed by 0.4 eV per atom on average, and a compound carries its elements' errors in proportion.", "The states at the Fermi level are averaged over about 0.1 eV.", "The formation energy is relative to hcp Y (ferromagnetic in r²SCAN, unlike the real metal; the moments lower that metal by about 40 meV per Y atom), hcp Sc (ferromagnetic in r²SCAN, unlike the real metal; the moments lower that metal by about 40 meV per Sc atom) and fcc Ag.", "Our list of phases has no other structure of this formula, so none was compared."], "structure": {"cell": {"a": 6.438, "b": 9.884, "c": 6.201}, "sites": [["Y", "4c", 0.0119, 0.25, 0.1059], ["Sc", "8d", 0.1745, 0.5378, 0.3152], ["Ag", "4c", 0.0914, 0.25, 0.5765]], "relaxed_in": "r²SCAN", "before_relaxation": {"source": "a calculated one from the Alexandria database", "space_group": "Pnma", "cell": {"a": 6.331, "b": 9.993, "c": 6.214}, "sites": [["Y", "4c", 0.0186, 0.25, 0.0995], ["Sc", "8d", 0.1794, 0.5321, 0.316], ["Ag", "4c", 0.0853, 0.25, 0.5781]]}}, "values": {"formation_energy_eV_per_atom": -0.101, "energy_above_hull_meV_per_atom": 61, "cohesive_energy_eV_per_atom": 3.86, "band_gap_eV": 0.0, "states_at_fermi_level_per_eV_per_atom": 0.78, "unenhanced_sommerfeld_coefficient_mJ_per_K2_per_mol_of_atoms": 1.83, "density_g_per_cm3": 4.83, "volume_Å3_per_atom": 24.66, "magnetic_order": "none", "dimensions_of_bonding": 3, "is_polar": false, "nearest_neighbours_Å": {"Sc–Ag": 2.79, "Y–Ag": 2.93}, "neighbours": {"Y": "3 Ag (1 at 2.93, 1 at 2.96 and 1 at 3.32 Å), 8 Sc at 3.30 to 3.61 Å and 2 Y at 3.68 Å", "Sc": "3 Ag (1 at 2.79, 1 at 2.98 and 1 at 3.32 Å), 5 Sc (1 at 3.29, 2 at 3.32 and 2 at 3.33 Å) and 4 Y at 3.30 to 3.61 Å", "Ag": "6 Sc (2 at 2.79, 2 at 2.98 and 2 at 3.32 Å) and 3 Y (1 at 2.93, 1 at 2.96 and 1 at 3.32 Å)"}, "shortest_distances_of_other_pairs_Å": {"Ag–Ag": 3.87}, "lowest_mixture_of_other_formulas": [{"formula": "YAg", "space_group": "Pm-3m", "share_of_atoms": 0.5, "formation_energy_eV_per_atom": -0.323, "structure_is_from": "the Materials Project"}, {"formula": "Sc", "share_of_atoms": 0.5}], "energy_above_that_mixture_meV_per_atom": 61}, "notes_on_the_results": {"notes": ["No lower state came from starting with parallel or opposed spins. The first, coarse run had moments, which died in the relaxation."]}, "run_times": {"relaxation_and_ground_state": ["The learned potential PET-MAD, first guess at the structure, which DFT may not use (16 atoms): 14 s on 4 vCPUs (AMD EPYC).", "r²SCAN single point, 2 runs (16 atoms): 8 s (90 k-points, light settings) and 17 s (24 k-points, spin-polarised) on 4 vCPUs (AMD EPYC).", "r²SCAN single point, 9 runs (16 atoms): from 10 s to 37 s (both of those: 90 k-points, spin-polarised, light settings) on 16 vCPUs, summing to 3.1 min.", "r²SCAN relaxation, 2 runs (16 atoms, 100 k-points, spin-polarised, 7 steps): 42 to 74 s each on 16 vCPUs.", "r²SCAN single point with band energies (16 atoms, 120 k-points, bands at 135 k-points): 11 s on 16 vCPUs (AMD EPYC).", "Together these used 87 vCPU-minutes."]}}